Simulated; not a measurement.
{"material": "amorphous As₂₃Ge₅Se₇₂", "nominal_atomic_percent": {"As": 23.0, "Ge": 5.0, "Se": 72.0}, "how_its_cells_were_made": "A learned potential (a NEP) cooled 6 melts of about 100 atoms (starting temperature 1200 K) at 0.7 K/ps, under 0.3 GPa, and another, PET-MAD, annealed them. VASP, in r²SCAN+rVV10 without spin, then relaxed each glass's atoms and volume at 0 K. The melts were cooled under a load, which was chosen to bring six trial glasses near their measured densities. So fast a quench leaves more disorder than a real glass has, and the composition may really crystallise or unmix.", "cell": "Number 6 of 6. One cell's values scatter about the glass's.", "atoms_in_the_cell": {"As": 24, "Ge": 5, "Se": 74}, "structure": {"method": "A learned potential's quench, last relaxed in r²SCAN+rVV10 by our DFT code.", "cubic_cell_side_angstrom": 14.599, "positions_angstrom": {"As": [[7.04, 11.58, 5.9], [13.14, 1.88, 7.02], [9.34, 1.92, 6.74], [4.06, 5.86, 9.29], [10.46, 5.11, 5.37], [2.44, 8.98, 10.17], [4.77, 13.98, 4.91], [4.89, 8.22, 1.53], [2.33, 7.78, 4.34], [5.86, 1.9, 8.49], [9.63, 8.71, 9.7], [0.62, 4.84, 8.53], [6.08, 8.39, 10.12], [0.9, 11.76, 11.95], [9.53, 11.86, 3.75], [14.27, 4.86, 12.08], [14.34, 14.0, 9.32], [3.96, 13.2, 13.14], [11.01, 2.94, 12.31], [12.95, 9.3, 8.69], [13.33, 7.05, 0.47], [4.51, 1.78, 2.02], [8.91, 2.4, 0.73], [8.14, 5.15, 8.14]], "Ge": [[11.8, 11.24, 11.08], [2.3, 11.49, 5.08], [9.1, 13.33, 11.46], [6.18, 0.67, 11.62], [7.43, 8.28, 13.41]], "Se": [[14.12, 10.19, 3.74], [3.23, 3.91, 10.45], [4.01, 6.04, 4.32], [3.46, 2.26, 8.82], [9.72, 2.97, 4.57], [7.54, 9.36, 0.95], [3.64, 9.55, 5.34], [4.18, 1.01, 12.82], [2.1, 12.29, 2.84], [12.74, 10.47, 14.23], [1.44, 1.28, 3.28], [11.14, 8.15, 4.55], [0.01, 11.47, 5.7], [1.74, 12.75, 9.87], [2.31, 6.41, 7.75], [9.06, 6.68, 10.91], [3.35, 7.07, 11.29], [10.49, 6.3, 3.24], [6.39, 9.87, 12.01], [11.14, 10.98, 1.27], [0.39, 6.8, 13.34], [0.58, 4.6, 5.15], [4.29, 6.57, 14.53], [2.51, 3.12, 2.35], [9.84, 9.04, 1.48], [5.07, 13.04, 0.72], [6.36, 6.15, 13.45], [2.51, 8.34, 2.01], [0.31, 0.32, 7.07], [14.4, 0.99, 1.51], [12.95, 9.18, 11.15], [13.39, 13.6, 2.14], [0.31, 1.47, 10.42], [12.7, 13.24, 12.06], [6.84, 13.97, 6.14], [4.43, 9.71, 8.97], [2.67, 10.18, 12.28], [9.68, 7.66, 12.99], [9.76, 14.25, 3.4], [11.11, 7.9, 8.0], [11.11, 14.46, 10.79], [11.82, 11.47, 8.73], [13.06, 2.52, 9.45], [7.79, 14.37, 13.12], [3.87, 11.27, 1.63], [11.19, 0.42, 7.11], [12.03, 14.13, 4.03], [12.05, 5.01, 12.97], [8.96, 3.71, 13.24], [14.06, 6.23, 10.1], [5.83, 2.54, 3.91], [6.87, 2.66, 10.54], [0.13, 5.44, 1.61], [8.02, 13.46, 9.32], [7.5, 4.04, 1.84], [1.64, 13.26, 13.71], [5.84, 7.21, 3.5], [11.65, 1.42, 14.12], [6.43, 3.83, 7.11], [13.49, 8.12, 4.66], [5.78, 13.52, 10.04], [13.71, 5.54, 6.8], [11.2, 2.73, 1.4], [5.84, 3.06, 0.43], [7.16, 11.53, 3.46], [7.66, 9.05, 8.37], [8.44, 6.27, 6.04], [9.67, 11.16, 12.16], [4.19, 1.66, 5.41], [10.08, 3.65, 8.24], [13.71, 4.24, 3.38], [9.43, 11.53, 6.15], [3.41, 12.94, 6.61], [14.39, 9.27, 0.81]]}}, "density": {"method": "The volume that VASP's r²SCAN+rVV10 gave after the learned potential's quench.", "known_error": "It was about 4% under the measured density in 32 chalcogenide glasses and films.", "g_per_cm3": 4.27}, "thermal_conductivity": {"method": "Calculated by the harmonic theory of Allen and Feldman, in r²SCAN+rVV10 without spin, by our plane-wave PAW DFT code. That relaxed the cell's atoms again at its volume, to 0.003 eV/Å, and found its force constants by perturbation theory, at 300 eV and Γ. They were interpolated to 4×4×4 wavevectors, with the long-ranged forces of the Born charges. A mode's diffusivity sums its couplings to the others by the heat flux, and we gave that sum's delta function a Gaussian's standard deviation of 0.35 meV, which is four spacings of the lower half of the modes. The modes have Bose–Einstein statistics, and the structure is frozen at every temperature. Anharmonicity, the long free paths of sound waves, any electrons' heat and a film's interfaces are left out.", "known_error": "It usually reads low, and it failed its check on changes. For about 35 chalcogenide glasses and films at room temperature, it gave a median of about 0.75 of the measured value, and 0.6 to 1.15 for eight in ten. Most bulk selenides read about 0.7, as did Ge₂Sb₂Te₅, the best-measured film, while one laboratory's films and two Te-rich glasses mostly read high. It followed the changes among bulk Ge–Ga–Se glasses, but among like tellurides it did worse than assuming none. Other temperatures are unchecked, and many such glasses soften or crystallise below 600 K.", "at_300_k_w_per_m_k": 0.14, "along_x_y_and_z_at_300_k_w_per_m_k": [0.159, 0.127, 0.134], "by_temperature_w_per_m_k": {"100 K": 0.126, "150 K": 0.134, "200 K": 0.137, "250 K": 0.139, "300 K": 0.14, "400 K": 0.141, "500 K": 0.141, "600 K": 0.142}}, "dielectric_response": {"method": "Perturbation theory in r²SCAN+rVV10 by our DFT code, on one shifted k-point, with the ions' part from the harmonic modes at Γ. One soft mode can dominate that part in a cell.", "known_error": "These weren't checked against measurements, and defect levels in a quenched cell's gap can inflate them. In 99 chalcogenide cells the electronic constant was a median 6% above that of a method in VASP, and the static one 9%. In this cell, the program warned that the k-points may be too few for this response.", "electronic_dielectric_constant": 7.37, "static_dielectric_constant": 9.32, "mean_born_charges_e": {"As": 1.69, "Ge": 2.33, "Se": -0.7}}, "run_times": ["r²SCAN+rVV10 relaxation, perturbation theory with a field and Allen–Feldman sums in our DFT code (103 atoms): 1,374 s on 16 vCPUs (AMD EPYC)."]}